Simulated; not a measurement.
{"what": "The passage of one W atom through monolayer 1H-TaS₂ with two S vacancies, one in each face and as close as they can be.", "series": ["Metals through monolayer 1H-TaS₂ with two S vacancies, one in each face and as close as they can be (the metal changes)", "W through openings in monolayer 1H-TaS₂ (the opening changes)", "W through sheets with two chalcogen vacancies, one in each face and as close as they can be (the sheet changes)"], "method": "Plane-wave PAW DFT in our DFT code, with a smooth cutoff about 330 eV, Gaussian smearing of 0.1 eV, a dipole correction and a search for lower electronic states at each minimum and top. Structures, and every value that names no other method, are from rev-vdW-DF2 on a shifted 2×2 k-mesh, at its own lattice constant. The values of r²SCAN+rVV10, RPBE are single points at those structures, and not their own minima or saddles. RPBE has no dispersion. In our tests r²SCAN+rVV10 made cells of this sheet magnetic with no guest, which is probably false and makes that method's values noisy. Each value under energies includes the change that rev-vdW-DF2 gave on a shifted 4×4 k-mesh. The periodic cell is neutral, with one guest, and the sheet free-standing, with no substrate, metal film or field. Energies are static, with no zero-point or thermal terms, and with collinear spin and no spin–orbit coupling.", "search": "The learned potential PET-MAD-S 1.6 proposed the structures: it dropped the atom on up to ten spots of each face (or of one, where they're alike) and put it at 16 random places in the sheet, all within 2.5 Å of the defect's middle, and relaxed 14 ways through, of which 2 had their minima relaxed in DFT. The minima and tops given here were then relaxed in rev-vdW-DF2, with every atom free and the cell fixed, the tops by a climbing elastic band. The atom was also dropped into the widest channel in rev-vdW-DF2 itself. The path is the lowest over all those hops, which may be joined through copies by symmetry. Hops that looked far lower than the highest weren't climbed. No path was tried on which the atom stays behind in place of one of the sheet's, so a lower route may exist. The landings and the path were chosen on the coarser k-mesh. In choosing the deepest minimum, one more within 0.15 eV of the lowest was also compared on the finer one.", "lab_check": "The barriers are unchecked, as we found no measured one for a metal's passage through a known opening. Against related measurements, mostly on supported sheets or bulk crystals, r²SCAN+rVV10 missed two of our marks. Taking a top under the free atom's energy plus 0.3 eV as passable, it gave 4 of 5 reported outcomes (3 of them inferred with DFT's help), but not the only one that was blocked, Au at bilayer silica. For K on graphene it gave a binding 46% (0.46 eV) stronger, and a height just over 7% lower, than those on graphite, against marks of 25% and 7%. It met our marks on 6 bond lengths in graphene's holes (1.2% off on average; 4 are EXAFS fits of N-doped carbon powders) and on adatoms' sites and magnetism (5 of 6 right, but not Co's site).", "known_errors": "The search can miss a lower path or minimum. A second one, with other random starts and twice the effort, moved 5 of 58 random cases' barriers by over 0.1 eV: one down by 0.4 eV (53%), and four up by 8 to 14%. Another learned potential led DFT to a barrier over 0.1 eV lower in 2 of 27 (by 4 to 5%), and to such a deeper minimum in 1 of 28 (by 7% of its binding). Cells about twice as large moved 10 barriers by 0.05 eV on average (1.5% of their mean, but 45% of the smallest), and their binding energies by up to 7%, though the cases that depend most on the k-mesh weren't among them. In 4 cases VASP, on the same structures, differed by up to 0.02 eV in the barrier (at most 8%) and up to 0.13 eV in the binding energy (29% of that one).", "definitions": "A minimum counts if the guest has pulled none of the sheet's atoms from its place and lies within 3.3 Å of the defect's axis, or else only where no other was found. A landing is the lowest such one that an atom dropped from that side relaxed into, which can lie within the sheet, or at which the proposed paths stopped at over 2.1 Å from the middle on that side, if the way from there has the same top. A barrier is the path's top over that landing, so it leaves out the energy to get away again afterwards. The binding energy is the free atom's and the empty sheet's, less that of the deepest minimum that counts, which needn't lie on the path. A height is over the sheet's middle plane, as that lies about the atom. The solid metal is bcc W.", "empty_sheet": {"cell": "Ta16S30", "unstrained_lattice_constant_A": 3.325, "faces_are_alike": true, "widest_straight_channel_radius_to_the_nuclei_A": 1.89, "cell_moment_muB": {"rev-vdW-DF2": 0.0, "r²SCAN+rVV10": 0.42, "RPBE": 0.0}, "work_function_of_the_upper_face_eV": 5.96, "about": "This is the lowest form that was found from starts near the plain cut. One whose atoms have hopped to other sites could be lower.", "largest_move_as_the_opening_relaxed_A": 0.08}, "free_atom_moment_muB": {"rev-vdW-DF2": 6.0, "r²SCAN+rVV10": 6.0, "RPBE": 6.0}, "energies": {"barrier_from_above_eV": {"rev-vdW-DF2": 2.31, "r²SCAN+rVV10": 2.58, "RPBE": 2.51}, "binding_energy_eV": {"rev-vdW-DF2": 7.04, "r²SCAN+rVV10": 6.53, "RPBE": 5.85}, "top_over_the_free_atom_eV": {"rev-vdW-DF2": -4.74, "r²SCAN+rVV10": -3.95, "RPBE": -3.34}, "deepest_minimum_over_the_solid_metal_eV": {"rev-vdW-DF2": 1.69}, "top_over_the_solid_metal_eV": {"rev-vdW-DF2": 4.0}, "deepest_minimum_over_an_adatom_on_the_perfect_sheet_eV": {"rev-vdW-DF2": -0.78, "r²SCAN+rVV10": -1.22, "RPBE": -0.81}, "top_over_an_adatom_on_the_perfect_sheet_eV": {"rev-vdW-DF2": 1.53, "r²SCAN+rVV10": 1.36, "RPBE": 1.71}}, "agreement": {"barrier_from_above": "The 3 functionals span 0.27 eV (12% of rev-vdW-DF2's value), and agree on the sign.", "binding_energy": "The 3 functionals span 1.19 eV (17% of rev-vdW-DF2's value), and agree on the sign.", "top_over_the_free_atom": "The 3 functionals span 1.40 eV (30% of rev-vdW-DF2's value), and agree on the sign."}, "rates": {"about": "log₁₀ of the passages a second of an atom at the upper landing, by Arrhenius's law with an assumed, and not calculated, attempt frequency of 10¹³ per second. It leaves out getting away on the far side, and the atom's leaving by easier ways.", "at_100_C": {"rev-vdW-DF2": -18.2, "r²SCAN+rVV10": -21.8, "RPBE": -20.9, "spread_in_decades": 3.6}, "at_400_C": {"rev-vdW-DF2": -4.3, "r²SCAN+rVV10": -6.3, "RPBE": -5.8, "spread_in_decades": 2.0}}, "landing_from_above": {"height_A": 1.45, "nearest_neighbours_A": {"S": [2.44, 2.6, 2.72], "Ta": [2.51, 2.69, 2.86, 3.36]}, "guest_hirshfeld_moment_muB": 0.2, "guest_bader_charge_e": 0.1, "largest_move_of_a_sheet_atom_A": 0.76, "cell_moment_muB": {"rev-vdW-DF2": 0.51, "r²SCAN+rVV10": 0.14, "RPBE": 0.78}, "work_function_of_the_upper_face_eV": 5.72}, "top_of_the_path": {"height_A": -0.32, "nearest_neighbours_A": {"S": [2.48, 2.51, 2.62], "Ta": [2.48, 2.53, 2.77, 2.97]}, "guest_hirshfeld_moment_muB": 0.0, "guest_bader_charge_e": 0.21, "largest_move_of_a_sheet_atom_A": 0.9, "cell_moment_muB": {"rev-vdW-DF2": 0.0, "r²SCAN+rVV10": 0.96, "RPBE": 0.0}, "work_function_of_the_upper_face_eV": 5.79, "energy_of_bending_the_sheet_alone_eV": 2.88}, "path": {"about": "From above to below, in rev-vdW-DF2, without the finer mesh. Energies count from the landing from above, and the images' include the smearing's entropy.", "steps": [{"minimum_eV": 0.0, "height_A": 1.45, "nearest_neighbours_A": {"S": [2.44, 2.6, 2.72], "Ta": [2.51, 2.69, 2.86, 3.36]}}, {"hop": "climbed", "top_eV": 0.12, "images_height_A": [1.45, 1.46, 1.46, 1.47, 1.46], "images_eV": [0.0, 0.06, 0.12, 0.06, 0.02], "images_cell_moment_muB": [0.5, 0.0, 0.0, 0.2, 0.1]}, {"minimum_eV": 0.02, "height_A": 1.46, "nearest_neighbours_A": {"S": [2.44, 2.57, 2.79], "Ta": [2.52, 2.67, 2.9, 3.34]}}, {"hop": "not climbed, as it looked far lower than the highest"}, {"minimum_eV": 0.03, "height_A": 1.46, "nearest_neighbours_A": {"S": [2.44, 2.6, 2.73], "Ta": [2.51, 2.68, 2.87, 3.35]}}, {"hop": "a copy of another by symmetry", "top_eV": 2.33, "images_height_A": [1.46, 1.44, 1.15, 1.08, 1.42, 0.72, 0.32, -0.26], "images_eV": [0.02, 0.0, 1.13, 1.33, 0.09, 1.68, 2.34, 2.26], "images_cell_moment_muB": [0.3, 0.5, 0.0, 0.0, 0.5, 0.0, 0.0, 0.0], "its_dips_relaxed": [{"minimum_eV": 0.0, "height_A": 1.44, "nearest_neighbours_A": {"S": [2.44, 2.61, 2.71], "Ta": [2.5, 2.69, 2.86, 3.37]}}]}, {"minimum_eV": 2.24, "height_A": -0.26, "nearest_neighbours_A": {"S": [2.45, 2.45, 2.61, 2.61], "Ta": [2.53, 2.53, 2.7, 3.09]}}, {"hop": "a copy of another by symmetry", "top_eV": 2.33, "images_height_A": [-0.26, -0.32, -0.85, -1.41, -1.46, -1.45], "images_eV": [2.26, 2.34, 1.62, 0.15, 0.11, 0.0], "images_cell_moment_muB": [0.0, 0.0, 0.0, 0.4, 0.0, 0.5]}, {"minimum_eV": 0.0, "height_A": -1.45, "nearest_neighbours_A": {"S": [2.44, 2.6, 2.72], "Ta": [2.51, 2.69, 2.86, 3.36]}}], "crosses_this_far_from_the_axis_A": 1.4}, "structures": {"about": "Cartesian positions in Å, from rev-vdW-DF2, of the guest and of 24 of the sheet's atoms about its way.", "cell": [[13.302, 0.0, 0.0], [-6.651, 11.52, 0.0], [0.0, 0.0, 17.0]], "empty": ["Ta -1.70 0.98 0.00", "Ta -3.27 3.82 0.00", "S -1.63 2.81 1.59", "S -1.63 2.81 -1.59", "Ta 1.66 -4.81 0.00", "Ta 0.00 -1.87 0.00", "S 1.60 -2.83 1.56", "S 1.60 -2.83 -1.56", "Ta 1.62 0.94 0.00", "S 3.25 0.03 1.56", "S 3.25 0.03 -1.56", "Ta -0.02 3.83 0.00", "S 1.65 2.81 1.55", "S 1.65 2.81 -1.55", "Ta 3.28 -1.90 0.00", "S -4.97 -2.89 1.58", "S -4.97 -2.89 -1.58", "Ta -4.94 0.92 0.00", "S -3.25 0.01 1.59", "S -3.25 0.01 -1.59", "Ta -1.70 -4.82 0.00", "Ta -3.33 -1.90 0.00", "S -1.61 -2.83 1.55", "S -1.61 -2.83 -1.55"], "landing_from_above": ["W -0.48 -0.76 1.31", "Ta -1.71 1.09 -0.20", "Ta -3.35 3.87 -0.01", "S -1.65 2.88 1.50", "S -1.63 3.00 -1.65", "Ta 1.59 -4.77 -0.06", "Ta -0.07 -2.33 -0.60", "S 1.47 -2.66 1.44", "S 1.91 -2.86 -1.77", "Ta 1.58 0.94 0.28", "S 3.28 -0.01 1.72", "S 3.19 0.05 -1.39", "Ta 0.04 3.88 0.02", "S 1.61 2.88 1.70", "S 1.61 2.74 -1.45", "Ta 3.35 -1.89 0.06", "S -4.90 -2.87 1.56", "S -5.04 -2.88 -1.53", "Ta -4.85 0.93 0.06", "S -2.96 -0.06 1.63", "S -3.30 0.01 -1.67", "Ta -1.65 -4.86 -0.10", "Ta -3.32 -1.89 -0.08", "S -1.64 -2.91 1.41", "S -1.91 -3.01 -1.88"], "top_of_the_path": ["W -1.10 -0.67 -0.31", "Ta -1.93 1.66 -0.09", "Ta -3.44 3.99 -0.03", "S -1.65 3.12 1.68", "S -1.66 3.18 -1.81", "Ta 1.70 -4.99 0.08", "Ta 0.37 -2.61 0.36", "S 1.98 -3.01 1.93", "S 1.73 -2.94 -1.52", "Ta 1.41 0.88 0.02", "S 3.17 0.02 1.56", "S 3.13 -0.03 -1.51", "Ta 0.04 3.97 -0.03", "S 1.57 2.79 1.53", "S 1.57 2.76 -1.54", "Ta 3.41 -1.92 0.08", "S -5.03 -2.89 1.55", "S -5.07 -2.93 -1.65", "Ta -4.94 0.95 -0.08", "S -2.97 -0.04 1.40", "S -3.13 -0.04 -1.66", "Ta -1.65 -4.87 -0.01", "Ta -3.51 -2.03 -0.08", "S -1.71 -2.77 1.57", "S -1.57 -2.78 -1.51"]}, "run_times": ["relaxation with rev-vdW-DF2 in our DFT code (3 atoms): 9 s on 8 vCPUs (AMD EPYC).", "starting structures, relaxed by the learned potential PET-MAD-S 1.6 (46 atoms): 27 s on 4 vCPUs (AMD EPYC).", "rev-vdW-DF2 relaxations in our DFT code, with searches for lower electronic states, 23 runs (46 to 47 atoms): 79 to 515 s each on 16 vCPUs (AMD EPYC).", "a search for resting places and paths, by the learned potential PET-MAD-S 1.6 (47 atoms): 1,098 s on 8 vCPUs (AMD EPYC).", "rev-vdW-DF2 climbing elastic band in our DFT code, with a search for lower electronic states at its top, 4 runs (47 atoms): 950 to 1,588 s each on 16 vCPUs (AMD EPYC).", "single points in our DFT code, with searches for lower electronic states, by rev-vdW-DF2, r²SCAN+rVV10, RPBE, 5 runs (1 to 47 atoms): 26 to 1,509 s each on 16 vCPUs (AMD EPYC, Intel Xeon).", "single points in our DFT code, with searches for lower electronic states, by rev-vdW-DF2 (46 atoms): 117 s on 16 vCPUs (AMD EPYC).", "rev-vdW-DF2 relaxation of the solid metal in our DFT code (1 atoms): 9 s on 8 vCPUs (AMD EPYC)."]}